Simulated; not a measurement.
{"formula": "BaTcO3", "space_group": "P6_3/mmc", "property": "lattice thermal conductivity", "of": {"temperature_K": 600}, "method": {"name": "the phonons' Boltzmann equation with three-phonon, four-phonon and isotope scattering but none by spins, and wave-like tunnelling between branches, on forces from r²SCAN", "program": "The DFT code, phono3py 4.13 and FourPhonon 1.3, with our own scripts for the force constants", "known_error": "In our test of r²SCAN near 300 K on 44 crystals that are bonded in three dimensions, it lay typically 13% above single crystals' measured values and 50% above polycrystals', and one in ten was off by a factor of 2. None of those was a metal or a magnet, or held hydrogen."}, "notes": ["The crystal is taken as perfectly ordered, and any mixing of its elements on one kind of site, as in a solid solution, would usually lower the conductivity, and greatly if their masses differ widely.", "The conductivity is a mean over directions, for the perfect lattice as it is at 0 K, whether or not that survives to this temperature.", "The force constants were fitted to the forces in 44 randomly displaced supercells, with Born charges found by perturbation theory with PBEsol+U, on the crystal as relaxed in that, with a U of 3.5 eV on Tc.", "The forces are those of the antiferromagnetic state that was calculated, at 0 K. Heat that the spins carry is left out, and so is their scattering of phonons. That scattering would lower the lattice's part, above all where the spins are disordered. In our test at 300 K, MnF₂, MnO and MnTe, and NiO and Fe₂O₃ with a U, came out at 0.7 to 1.4 times their measured conductivities, but Cr₂O₃ at 3.4 times.", "The strongest bonds set the cubic forces' share, which says little of a loosely held atom.", "The carriers' medians are weighted by the heat that each mode carries, and that of the free path needn't be the product of the other two. These medians follow whichever modes still carry the heat, so more scattering can raise them.", "Branches are counted from the lowest at each wavevector.", "The phonons' mesh has 147 wavevectors, and a listed mode's share of the heat is that of all its equivalent wavevectors together. The modes nearest Γ also stand for the longer waves that the mesh misses, so their shares, and those of the lowest frequencies, depend on the mesh.", "Tunnelling between branches is in the conductivity, and is left out of the shares of the heat and of the medians.", "An element's sites are numbered in the order in which the structure lists them.", "The heat capacity and the diffusivity too are the vibrations' alone.", "Tc is taken as one isotope, and the defects that radioactive decay leaves in a real crystal, which lower its conductivity, are left out.", "Wavevectors q are in the reciprocal axes of the conventional cell.", "The remaining notes are on the crystal's structure and ground state.", "r²SCAN can choose the wrong magnetic order, or give one to a crystal that really has none."], "caution": "The crystal's structure or ground state is in some doubt; see the notes after the results.", "values": {"conductivity_W_per_m_K": 2.8, "conductivity_by_axis_W_per_m_K": {"a": 2.9, "b": 2.9, "c": 2.6}, "isotopically_pure_conductivity_W_per_m_K": 2.8, "conductivity_in_100_nm_grains_W_per_m_K": 2.3, "conductivity_by_axis_within_one_100_nm_grain_W_per_m_K": {"a": 2.4, "b": 2.4, "c": 2.2}, "frequency_below_which_heat_is_carried_in_100_nm_grains_cm-1": {"50%": 69, "90%": 232}, "percent_of_heat_by_the_lowest_three_branches_in_100_nm_grains": 48, "lattice_thermal_diffusivity_mm2_per_s": 0.97, "isochoric_heat_capacity_MJ_per_m3_K": 2.88, "heat_carriers": {"median_free_path_nm": 15, "median_speed_km_per_s": 3.0, "median_lifetime_ps": 5.6, "percent_of_heat_capacity_that_carries_half_the_heat": 0.63}, "frequency_below_which_heat_is_carried_cm-1": {"50%": 60, "90%": 206}, "percent_of_heat_by_frequency_cm-1": {"0 to 50": 30, "50 to 100": 42, "100 to 150": 8, "150 to 200": 9, "200 to 250": 4, "250 to 300": 1, "300 to 350": 1, "over 350": 4}, "percent_of_heat_by_branch": {"1": 17, "2": 20, "3": 18, "4": 4, "5": 9, "6": 0, "7 to 90": 31}, "modes_that_carry_the_most_heat": [{"branch": 3, "at": "q = (1/7, 0, 0)", "equivalent_wavevectors": 6, "frequency_cm-1": 56, "speed_km_per_s": 5.6, "lifetime_ps": 10, "percent_of_heat": 11.0}, {"branch": 5, "at": "q = (1/7, 0, 1/3)", "equivalent_wavevectors": 12, "frequency_cm-1": 69, "speed_km_per_s": 5.1, "lifetime_ps": 5.7, "percent_of_heat": 8.6}, {"branch": 2, "at": "q = (1/7, 0, 0)", "equivalent_wavevectors": 6, "frequency_cm-1": 32, "speed_km_per_s": 3.2, "lifetime_ps": 17, "percent_of_heat": 6.2}, {"branch": 1, "at": "q = (1/7, 0, 1/3)", "equivalent_wavevectors": 12, "frequency_cm-1": 40, "speed_km_per_s": 3.0, "lifetime_ps": 11, "percent_of_heat": 6.1}, {"branch": 2, "at": "q = (1/7, 0, 1/3)", "equivalent_wavevectors": 12, "frequency_cm-1": 40, "speed_km_per_s": 3.1, "lifetime_ps": 9.3, "percent_of_heat": 5.2}, {"branch": 1, "at": "q = (1/7, 0, 0)", "equivalent_wavevectors": 6, "frequency_cm-1": 29, "speed_km_per_s": 3.0, "lifetime_ps": 12, "percent_of_heat": 3.8}, {"branch": 3, "at": "q = (0, 0, 1/3)", "equivalent_wavevectors": 2, "frequency_cm-1": 45, "speed_km_per_s": 5.4, "lifetime_ps": 11, "percent_of_heat": 3.5}, {"branch": 1, "at": "q = (0, 0, 1/3)", "equivalent_wavevectors": 2, "frequency_cm-1": 25, "speed_km_per_s": 3.2, "lifetime_ps": 17, "percent_of_heat": 1.9}], "heat_capacity_weighted_anharmonic_linewidth_percent_of_frequency": 3.3, "cubic_forces_at_classical_thermal_displacements_percent_of_harmonic": 22, "four_phonon_percent_of_heat_carrying_phonons_scattering": 11, "tunnelling_percent_of_conductivity": 20}, "structure": {"cell": {"a": 5.773, "c": 14.093}, "sites": [["Ba", "2b", 0, 0, 0.25], ["Ba", "4f", "1/3", "2/3", 0.0921], ["Tc", "2a", 0, 0, 0], ["Tc", "4f", "1/3", "2/3", 0.6583], ["O", "6h", 0.5109, 0.0218, 0.25], ["O", "12k", 0.1654, 0.3308, 0.5807]], "relaxed_in": "r²SCAN", "starting_structure": "a calculated one from the Materials Project"}, "ground_state": {"method": "r²SCAN", "program": "dft", "energy_above_hull_meV_per_atom": 0, "magnetic_order": "antiferromagnetic"}, "notes_on_the_results": {"notes": ["The conductivity would be 11% higher without four-phonon scattering, and unchanged in the relaxation-time approximation.", "Our own correction for the longest sound waves, which phono3py's mesh samples poorly, gives 15% of the conductivity.", "The grains' walls are taken to scatter every phonon. The conductivity in grains includes 0.55 W/(m K) of tunnelling, which was calculated again with the walls' scattering added to the modes' widths. The values by axis within one grain include tunnelling.", "Tunnelling isn't calculated again for the mean values without four-phonon scattering and with one isotope of each element, but is held at 0.55 W/(m K).", "By the fitted force constants, the lowest optical mode at Γ is 66 cm⁻¹, moving the atoms mostly perpendicular to c, with 54% of its kinetic energy on Ba (54% on Ba2), 29% on Tc (17% on Tc1 and 12% on Tc2) and 16% on O (15% on O2); and the lowest mode of the waves that double the cell, at A, is 37 cm⁻¹, moving the atoms mostly perpendicular to c, with 52% of its kinetic energy on Ba (36% on Ba2 and 16% on Ba1), 32% on Tc (20% on Tc2 and 12% on Tc1) and 16% on O (11% on O2). Under 40 cm⁻¹ the fit can be off by tens of cm⁻¹, and can hide a weak instability. A mode can be low because its atoms are heavy, so these shares needn't show which atom is held most loosely.", "A separate calculation of its harmonic spectrum, by frozen waves, found no imaginary mode at its own wavevectors.", "The remaining notes are on the crystal's structure and ground state.", "Without a U, the gap in r²SCAN of a compound with moments on an open d shell can be several times too narrow."]}, "run_times": {"this_property": ["Drawing of randomly displaced supercells: 2 s on 4 vCPUs (AMD EPYC).", "r²SCAN single point, 48 runs (spin-polarised): from 31 s (120 atoms, 3 k-points) to 2.1 min (150 atoms, 2×2×2 k-mesh) on 16 vCPUs (AMD EPYC), summing to 52 min.", "PBEsol+U single point (30 atoms, 32 k-points, spin-polarised): 21 s on 4 vCPUs (AMD EPYC).", "PBEsol+U single point (30 atoms, 147 k-points, spin-polarised): 22 s on 16 vCPUs (AMD EPYC).", "PBEsol+U relaxation (30 atoms, 32 k-points, spin-polarised, 5 steps): 15 s on 16 vCPUs (AMD EPYC).", "PBEsol+U single point with band energies, 4 runs (30 atoms, 147 k-points, spin-polarised): from 19 s (bands at 10 k-points) to 47 s (bands at 66 k-points) on 16 vCPUs (AMD EPYC), summing to 2.2 min.", "PBEsol+U DFPT permittivity and Born charges with their ground state (30 atoms, 50 k-points, further k-points of its own for the field's response, spin-polarised): 1.8 min on 16 vCPUs (AMD EPYC).", "phono3py and FourPhonon, phonon Boltzmann transport with three-phonon scattering and randomly sampled four-phonon processes, after a fit of force constants to given forces (30 atoms, 147 three-phonon q-points): 4.0 min on 16 vCPUs (AMD EPYC).", "Together these used 16 vCPU-hours."]}}